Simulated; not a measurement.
{"formula": "FeAsP", "space_group": "P2/m", "property": "effective masses", "method": {"name": "r²SCAN without spin–orbit coupling or phonons, as the bare bands' conductivity masses, averaged over each edge's carriers at 300 K", "program": "The DFT code and BoltzTraP2 26.3.1", "known_error": "We have no test on the edges of a gap that may lie between d levels, whose masses depend strongly on the functional."}, "notes": ["A carrier's mass is the harmonic mean over directions.", "The distance to the next band is the least at one k-point, among the states within 0.1 eV of the edge.", "Coordinates of k are in the reciprocal axes of the conventional cell.", "The remaining notes are on the crystal's structure and ground state.", "r²SCAN puts the magnetic metals Cr, Fe and Co too low in energy beside many of their compounds, so one that has been made can seem unstable, most of all where that element is among its competing phases."], "caution": "Some of these results are doubtful; see the notes after them.", "structure": {"cell": {"a": 5.091, "b": 2.802, "c": 5.808, "beta": 91.38}, "sites": [["Fe", "1a", 0, 0, 0], ["Fe", "1h", 0.5, 0.5, 0.5], ["As", "2m", 0.1786, 0, 0.6386], ["P", "2n", 0.3274, 0.5, 0.1301]], "relaxed_in": "r²SCAN", "starting_structure": "a calculated one from the Open Quantum Materials Database"}, "values": {"electron_mass_mₑ": 1.3, "electron_masses_by_direction_mₑ": {"at 8° from the normal to the bc plane": 0.93, "along b": 1.1, "at 8° from c": 2.9}, "electron_density_of_states_mass_mₑ": 2.3, "effective_density_of_conduction_states_at_300_K_per_cm3": 8.9e+19, "conduction_bottom_at": "near k = (0, 0.27, 0)", "distance_to_the_next_conduction_band_eV": 0.36, "hole_mass_mₑ": 1.3, "hole_masses_by_direction_mₑ": {"at 22° from a": 0.84, "along b": 1.7, "at 19° from [101]": 1.7}, "hole_density_of_states_mass_mₑ": 1.5, "effective_density_of_valence_states_at_300_K_per_cm3": 4.7e+19, "valence_top_at": "zone-boundary point k = (0.5, 0.5, −0.5)", "distance_to_the_next_valence_band_eV": 0.12}, "ground_state": {"method": "r²SCAN", "program": "dft", "energy_above_hull_meV_per_atom": 62, "magnetic_order": "none"}, "notes_on_the_results": {"notes": ["The gap of these bands, 0.45 eV, is well under HSE06's with spin–orbit coupling, 1.18, but HSE06 can overstate the gaps of such compounds, so either may be the nearer.", "The remaining notes are on the crystal's structure and ground state.", "Another structure of this formula, one from Alexandria in space group Pmn2_1, lies 31 meV per atom below the crystal.", "In r²SCAN, a gap as narrow as this crystal's is often half the real one, or less."]}, "run_times": {"this_property": ["r²SCAN single point with band energies, 6 runs (6 atoms, 252 k-points): from 4 s (bands at 1 k-point) to 16 s (bands at 320 k-points) on 4 vCPUs (AMD EPYC), summing to 68 s.", "BoltzTraP2, band interpolation and Boltzmann transport (6 atoms, 6 bands, 688 irreducible k-points): 13 s on 4 vCPUs (Intel Xeon).", "Together these used 5.4 vCPU-minutes."]}}